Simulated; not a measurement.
{"material": "amorphous Sb₂₉Ge₉Te₆₂", "nominal_atomic_percent": {"Ge": 9.0, "Sb": 29.0, "Te": 62.0}, "how_its_cells_were_made": "A learned potential (a NEP) cooled 6 melts of about 100 atoms (starting temperature 1200 K) at 2.1 to 6.3 K/ps, under 0.3 GPa, and another, PET-MAD, annealed them. VASP, in r²SCAN+rVV10 without spin, then relaxed each glass's atoms and volume at 0 K. The melts were cooled under a load, which was chosen to bring six trial glasses near their measured densities. So fast a quench leaves more disorder than a real glass has, and the composition may really crystallise or unmix.", "cell": "Number 2 of 6. One cell's values scatter about the glass's.", "atoms_in_the_cell": {"Ge": 9, "Sb": 30, "Te": 64}, "structure": {"method": "A learned potential's quench, last relaxed in r²SCAN+rVV10 by our DFT code.", "cubic_cell_side_angstrom": 15.392, "positions_angstrom": {"Ge": [[10.31, 5.09, 2.66], [4.38, 11.88, 10.68], [12.57, 10.8, 2.92], [0.83, 9.09, 5.04], [9.29, 14.29, 12.13], [12.52, 1.96, 3.41], [4.57, 9.61, 2.87], [7.3, 15.32, 5.68], [0.11, 3.48, 9.37]], "Sb": [[1.27, 6.34, 7.16], [15.01, 9.75, 14.76], [7.49, 13.89, 10.1], [1.26, 9.82, 10.93], [4.32, 4.24, 7.45], [14.97, 0.07, 1.52], [1.55, 13.16, 13.5], [15.07, 15.11, 8.3], [6.27, 3.66, 0.49], [1.69, 2.07, 14.02], [4.99, 13.16, 3.77], [4.75, 3.95, 12.03], [12.69, 4.37, 7.21], [12.97, 6.02, 15.33], [8.01, 5.7, 14.72], [3.43, 5.59, 3.12], [9.79, 14.32, 3.13], [12.09, 6.7, 5.54], [3.8, 1.32, 1.96], [6.24, 8.43, 11.43], [11.23, 6.14, 10.67], [8.71, 2.79, 11.04], [13.01, 2.37, 12.74], [8.92, 9.5, 14.11], [3.49, 0.64, 6.87], [7.05, 13.27, 0.04], [10.6, 10.64, 6.8], [11.22, 13.22, 15.15], [13.11, 12.66, 6.29], [4.89, 7.59, 9.01]], "Te": [[12.43, 1.22, 0.89], [1.94, 14.64, 9.95], [8.49, 12.88, 5.15], [6.58, 15.33, 2.82], [9.25, 3.07, 1.45], [6.78, 8.75, 3.9], [10.78, 4.35, 12.87], [10.99, 12.3, 12.51], [12.36, 10.29, 0.33], [0.59, 9.19, 7.59], [6.8, 1.83, 12.95], [5.01, 2.53, 5.32], [10.69, 7.31, 1.3], [12.88, 4.53, 3.12], [5.33, 13.89, 6.9], [3.7, 4.61, 14.57], [14.99, 15.31, 13.73], [10.63, 9.58, 4.17], [15.12, 10.88, 3.56], [14.85, 11.67, 12.12], [8.56, 8.76, 7.32], [9.47, 5.57, 5.07], [3.82, 15.28, 14.95], [0.47, 13.3, 6.24], [12.55, 13.4, 3.31], [6.7, 5.55, 8.23], [3.15, 10.49, 4.91], [13.07, 7.81, 13.0], [0.89, 12.04, 0.6], [9.14, 11.75, 1.24], [11.76, 15.02, 7.1], [2.02, 2.36, 10.73], [15.08, 7.39, 1.2], [3.48, 10.34, 12.65], [5.2, 14.19, 11.68], [4.71, 11.71, 1.23], [14.18, 5.86, 9.18], [1.09, 2.5, 1.42], [6.24, 9.97, 6.39], [9.14, 8.52, 11.29], [6.69, 8.16, 15.19], [10.58, 0.65, 10.67], [4.75, 1.82, 9.28], [11.9, 8.34, 7.91], [13.08, 13.29, 9.23], [15.04, 4.15, 13.42], [13.44, 1.98, 9.97], [0.16, 6.62, 4.54], [14.62, 0.91, 4.37], [10.21, 4.42, 8.63], [9.23, 15.33, 14.55], [2.98, 6.09, 10.51], [3.88, 6.7, 5.69], [7.06, 5.61, 12.01], [6.48, 10.85, 9.58], [6.19, 5.25, 2.85], [7.16, 11.53, 13.18], [10.42, 1.28, 4.89], [0.36, 7.28, 12.12], [2.48, 12.03, 8.9], [2.63, 14.79, 3.71], [0.74, 3.18, 6.87], [3.13, 7.94, 1.54], [7.52, 1.11, 8.81]]}}, "density": {"method": "The volume that VASP's r²SCAN+rVV10 gave after the learned potential's quench.", "known_error": "It was about 4% under the measured density in 32 chalcogenide glasses and films.", "g_per_cm3": 5.68}, "thermal_conductivity": {"method": "Calculated by the harmonic theory of Allen and Feldman, in r²SCAN+rVV10 without spin, by our plane-wave PAW DFT code. That relaxed the cell's atoms again at its volume, to 0.003 eV/Å, and found its force constants by perturbation theory, at 300 eV and Γ. They were interpolated to 4×4×4 wavevectors, with the long-ranged forces of the Born charges. A mode's diffusivity sums its couplings to the others by the heat flux, and we gave that sum's delta function a Gaussian's standard deviation of 0.26 meV, which is four spacings of the lower half of the modes. The modes have Bose–Einstein statistics, and the structure is frozen at every temperature. Anharmonicity, the long free paths of sound waves, any electrons' heat and a film's interfaces are left out.", "known_error": "It usually reads low, and it failed its check on changes. For about 35 chalcogenide glasses and films at room temperature, it gave a median of about 0.75 of the measured value, and 0.6 to 1.15 for eight in ten. Most bulk selenides read about 0.7, as did Ge₂Sb₂Te₅, the best-measured film, while one laboratory's films and two Te-rich glasses mostly read high. It followed the changes among bulk Ge–Ga–Se glasses, but among like tellurides it did worse than assuming none. Other temperatures are unchecked, and many such glasses soften or crystallise below 600 K.", "at_300_k_w_per_m_k": 0.155, "along_x_y_and_z_at_300_k_w_per_m_k": [0.16, 0.151, 0.153], "by_temperature_w_per_m_k": {"100 K": 0.145, "150 K": 0.151, "200 K": 0.153, "250 K": 0.154, "300 K": 0.155, "400 K": 0.155, "500 K": 0.156, "600 K": 0.156}}, "dielectric_response": {"method": "Perturbation theory in r²SCAN+rVV10 by our DFT code, on one shifted k-point, with the ions' part from the harmonic modes at Γ. One soft mode can dominate that part in a cell.", "known_error": "These weren't checked against measurements, and defect levels in a quenched cell's gap can inflate them. In 99 chalcogenide cells the electronic constant was a median 6% above that of a method in VASP, and the static one 9%. In this cell, the program warned that the k-points may be too few for this response.", "electronic_dielectric_constant": 19.3, "static_dielectric_constant": 44.3, "mean_born_charges_e": {"Ge": 2.35, "Sb": 3.35, "Te": -1.9}}, "notes_on_the_results": {"remarks": ["6 of the 6 melts showed Bragg peaks at first, and ended amorphous only when cooled again, faster."]}, "run_times": ["r²SCAN+rVV10 relaxation, perturbation theory with a field and Allen–Feldman sums in our DFT code (103 atoms): 4,326 s on 16 vCPUs (AMD EPYC)."]}